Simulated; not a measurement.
{"formula": "Sc5Sb3N", "space_group": "P6_3/mcm", "property": "Bader charges", "method": {"name": "r²SCAN, with Bader's analysis of the density", "program": "our DFT code", "known_error": "In our tests on over 100 crystals, our DFT code's and VASP's mean charges of an element differed by 0.01 e in the median, and by about 0.3 e at most, in perchlorates, where our DFT code's match a calculation with all the electrons."}, "notes": ["Sites are numbered by element in the order of the structure's list, and are given only where an element's atoms differ by 0.05 e or more.", "A Bader charge is not an oxidation state: in a salt it's usually smaller, and in an alloy it also counts how the atoms share the space.", "Our own script averages the atoms' charges, and gives any maximum of the density on a bond between two like atoms of a non-metal or metalloid to those atoms.", "Electrons between the atoms, as in an electride, count as an atom's unless the density has a maximum there.", "The values leave out spin–orbit coupling."], "caution": "The crystal's structure or ground state is in some doubt; see the notes after the results.", "structure": {"cell": {"a": 8.375, "c": 5.917}, "sites": [["Sc", "4d", "1/3", "2/3", 0], ["Sc", "6g", 0.2098, 0, 0.25], ["Sb", "6g", 0.5995, 0, 0.25], ["N", "2b", 0, 0, 0]], "relaxed_in": "r²SCAN", "starting_structure": "a calculated one from the Alexandria database"}, "values": {"mean_charges_e": {"Sc": 1.47, "Sb": -1.82, "N": -1.9}, "charges_of_unlike_sites_e": {"Sc1": 1.29, "Sc2": 1.59}, "mean_basin_volumes_Å3": {"Sc": 11.9, "Sb": 35.2, "N": 14.7}}, "ground_state": {"method": "r²SCAN", "program": "our DFT code", "energy_above_hull_meV_per_atom": 65, "magnetic_order": "ferromagnetic", "kind_of_order_is_decided_in_this_method": false}, "notes_on_the_results": {"notes": ["The remaining notes are on the crystal's structure and ground state.", "The magnetic order is undecided, since the lowest states are too close to rank with confidence. DFT often gives a metal weak moments that the real one lacks, so this one's may not be real."]}, "run_times": {"this_property": ["Our DFT code, r²SCAN single point with Bader charges (18 atoms, 324 k-points, spin-polarised): 45 s on 16 vCPUs (AMD EPYC)."]}}